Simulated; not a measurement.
{"what": "Modifying a surface, as before an etch: added F, on bare W(110)", "coverage": "18 F atoms in the cell, which is 21.2 per nm², or 3/2 for each (1×1) cell of the unreconstructed face", "series": "The coverage changes, through 1, 3, 4, 6, 9, 12, 18 and 24 in the cell.", "method": "Plane-wave PAW DFT in our DFT code, with a smooth cutoff centred on 570 eV, a shifted 4×4 mesh, a dipole correction, and Gaussian smearing of 0.2 eV, extrapolated to zero. Slabs and gases were relaxed in r²SCAN+rVV10. RPBE and rev-vdW-DF2 are single points on the r²SCAN+rVV10 structures and lattice, and of those only rev-vdW-DF2 has dispersion. The cell keeps the untreated lattice, so a modified layer can be strained. Energies have no zero-point, thermal or spin–orbit terms, and none is a barrier. Each slab's energy had a search for lower electronic states, spin-polarised ones included. Each gas is the lowest of a few shapes, in each functional's own lowest spin, which needn't be the measured ground state.", "starting_surface": "W₆₀, over 84.8 Å². The slab was cut from the bulk crystal, with 5 atomic layers. The lowest 2 are held at the bulk's places.", "search": "Basin hopping with short anneals, on the learned potentials PET-MAD-XS and PET-MAD-S (1.6), which have no spin, tried 19,731 structures, with the added atoms on the surface, in its bonds and beneath it. From the lowest, 400 more were tried on another learned potential. In at least one round the lowest there didn't count, as part of its layer had come off or stood too high. The lowest structures on like materials and with other added elements were also tried here, first on a learned potential. The surface's own atoms could move, but none was added or lost. A structure didn't count if a molecule had come off, if two like added atoms had bonded, if one lay among the held atoms, or if it stood over 6 Å above the starting top. DFT calculated 20 of them and relaxed 7, with PET-MAD-S choosing the optimiser's steps. DFT ranked them without spin, apart from the few that had a search for lower states, and then tried 19 of the others again with spin. The lowest in this cell needn't be the real surface's form, nor one that it can reach.", "known_errors": "This kind's check against measurements passed for structures, and missed for energies and levels. In r²SCAN+rVV10, 25 bond lengths of adatoms on metals, Si and Ge were off by a mean 1.3% (0.03 Å), and the commonest site was right in all 30 layers, though for I on Ni(100) the lowest structure was a rebuilt one, and not the measured overlayer. It overbound H, O, Cl and I on metals by a mean 12% of the bond to the free atom (0.41 eV in 14 cases, against a mark of 8%), and by 28% in the four with a halogen. On those 14, rev-vdW-DF2 erred by 12% and RPBE by 5%. They take the lowest calculated coverage, which can be below the measured one. In r²SCAN+rVV10, eight changes of a work function, ionisation energy or electron affinity were off by a mean 38% (0.51 eV, against a mark of 25%), and 11 of 12 measured signs were right. The largest error was 87% (2.6 eV), for O on diamond, where the search found a rebuilt layer that the real surface needn't have. Against nine measured enthalpies of reactions among main-group gases, the bare electronic energies were off by a mean 2% (0.16 eV) in r²SCAN+rVV10, 8% in RPBE, 5% in rev-vdW-DF2 and 2% in HSE06. Against four of tungsten's fluorides, which also lack spin–orbit coupling, r²SCAN+rVV10 overbound by a mean 7% (0.9 eV). Removal energies haven't been checked against measurements, and aren't etch rates. They can jump by several eV between coverages, with how well the hole heals. Of about 1,600 whose remaining atoms another calculation also reached, a fifth were over 10% lower with the rest in its lowest known form. RPBE's removal energies can be far below the others'. In one test each on Si, TiN and HfO₂, relaxing the slabs in RPBE at its own volume raised them by 1, 5 and 19% (up to 0.65 eV), which closed under a fifth of that difference. A second search, twice as hard and from another seed, ended over 0.05 eV a cell above or below the first in 3 of 78 plain overlayers, and in 33 of 76 rebuilt layers. Those 33 differed by a median 3% of the mean reaction energy (0.04 eV), and four by over 10%. On the same structures and one k-point, VASP differed from our DFT code by a mean 0.7% in both 173 reaction energies (0.01 eV) and 100 removal energies (0.03 eV). Lower structures can still have been missed. A rebuilt layer's shift of levels depends on the structure that its search ended in, which all the methods share. In 76 such layers a second search moved it by a mean 22% (0.24 eV) in r²SCAN+rVV10, and by up to 2 eV, with a change of sign. It moved 78 plain overlayers' shifts by a mean 4%, and seven of those by 0.05 to 0.5 eV.", "lowest_structure_in_r²SCAN+rVV10": "Back bonds broken in the cell: 6. Added atoms that lie beneath a neighbour: 1. Atoms other than H, N, O, S and halogens that lie over 1.2 Å from the starting places that they best match: 1 W (up to 4.8 Å; 1 lifted by over 1.5 Å, and at most 4.0).", "reaction_energies_eV (negative is downhill)": [{"reaction": "1/2 F₂(g) → F(surface)", "mean_from_the_starting_surface": {"r²SCAN+rVV10": -3.89, "RPBE": -3.28, "rev-vdW-DF2": -3.63}, "methods_on_its_sign": "they agree", "mean_from_12_to_18_in_the_cell": {"r²SCAN+rVV10": -3.35, "RPBE": -3.0, "rev-vdW-DF2": -3.19}}, {"reaction": "F(g) → F(surface)", "mean_from_the_starting_surface": {"r²SCAN+rVV10": -4.75, "RPBE": -4.26, "rev-vdW-DF2": -4.81}, "methods_on_its_sign": "they agree"}, {"reaction": "HF(g) → F(surface) + 1/2 H₂(g)", "mean_from_the_starting_surface": {"r²SCAN+rVV10": -1.08, "RPBE": -0.58, "rev-vdW-DF2": -0.92}, "methods_on_its_sign": "they agree"}], "taking_off_an_atom": {"about": "The energy to take one atom of the surface into the gas, alone or with ligands from within 5 Å. PET-MAD-S ranked up to 12 unlike atoms that have enough within that reach, mostly with only their own and the nearest others, and DFT relaxed what the easiest of those left behind. That had no further search, so each value is an upper bound on its reaction's energy in this cell. A lone atom was taken from a modified site. Bonds and moves are net changes, since a like atom can drop into the hole. Only these products were tried.", "from_this_surface": [{"leaves_as": "WF₅(g)", "its_unpaired_electrons_in_r²SCAN+rVV10": 1, "energy_eV": {"r²SCAN+rVV10": 1.85, "RPBE": 0.91, "rev-vdW-DF2": 1.74}, "methods_on_the_sign": "they agree", "bonds_cut": {"W–F": 1}, "its_ligands": "It had 5 of its 5 ligands already.", "atoms_tried": 10, "largest_move_of_the_rest_Å": 0.31}, {"leaves_as": "WF₄(g)", "its_unpaired_electrons_in_r²SCAN+rVV10": 0, "energy_eV": {"r²SCAN+rVV10": 4.62, "RPBE": 2.09, "rev-vdW-DF2": 4.03}, "methods_on_the_sign": "they agree", "bonds_cut": {"W–W": 5, "W–F": 8}, "net_bonds_gained_by_the_rest": {"W–F": 1}, "its_ligands": "It had 3 of its 4 ligands, but by the net change it left 2 of those behind, and took 3 from other atoms.", "atoms_tried": 10, "largest_move_of_the_rest_Å": 2.18}, {"leaves_as": "WF₆(g)", "its_unpaired_electrons_in_r²SCAN+rVV10": 0, "energy_eV": {"r²SCAN+rVV10": 0.52, "RPBE": -0.55, "rev-vdW-DF2": 0.37}, "methods_on_the_sign": "they disagree, though the two with dispersion agree", "bonds_cut": {"W–F": 1}, "net_bonds_gained_by_the_rest": {"W–F": -1}, "its_ligands": "It had 6 of its 6 ligands already.", "atoms_tried": 10, "largest_move_of_the_rest_Å": 1.23, "with_the_rest_in_its_lowest_known_form": {"about": "Another calculation reached a lower structure of the remaining atoms, by taking W off the surface with added F (12 in the cell). Getting there from this one may take several hops, which weren't calculated.", "energy_eV": {"r²SCAN+rVV10": 0.21, "RPBE": -1.18, "rev-vdW-DF2": -0.12}}}], "from_the_starting_surface": [{"leaves_as": "W(g)", "its_unpaired_electrons_in_r²SCAN+rVV10": 6, "energy_eV": {"r²SCAN+rVV10": 10.45, "RPBE": 9.5, "rev-vdW-DF2": 10.59}, "methods_on_the_sign": "they agree", "bonds_cut": {"W–W": 6}, "atoms_tried": 1, "largest_move_of_the_rest_Å": 0.06}]}, "the_modified_layer": {"about": "All in r²SCAN+rVV10, as means over each group. For the surface's own atoms, two numbers are the values before and after the modification. Bonds are judged by distance. A back bond joins two of the starting surface's atoms, other than H and terminal groups, and counts as broken once it's 25% longer or another atom has gone into it. ICOHP (more negative for a stronger covalent bond, and not a bond energy) and the bond order ICOBI come from our DFT code's own, still provisional projection, and compare only between bonds of the same elements. Bader's charges are left out where their basins are in doubt. Löwdin's depend on the projection, and show only trends.", "added_atoms": [{"atoms": "9 F, bonded to 2 W", "height_over_those_Å": 1.49, "Bader_charge_e": -0.68, "Löwdin_charge_e": -0.44, "F–W": {"length_Å": 2.08, "range_Å": [2.03, 2.13], "ICOHP_eV": -3.14, "ICOBI": 0.33}}, {"atoms": "5 F, bonded to 1 W", "height_over_those_Å": 0.32, "Bader_charge_e": -0.58, "Löwdin_charge_e": -0.35, "F–W": {"length_Å": 1.835, "ICOHP_eV": -7.01, "ICOBI": 0.84}}, {"atoms": "3 F, bonded to 3 W", "height_over_those_Å": 1.36, "Bader_charge_e": -0.7, "Löwdin_charge_e": -0.45, "F–W": {"length_Å": 2.218, "range_Å": [2.07, 2.5], "ICOHP_eV": -2.12, "ICOBI": 0.21}}, {"atoms": "1 F, bonded to 2 W, with at least one of those over 0.6 Å above it", "height_over_those_Å": 0.16, "Bader_charge_e": -0.69, "Löwdin_charge_e": -0.43, "F–W": {"length_Å": 2.091, "range_Å": [1.94, 2.25], "ICOHP_eV": -3.54, "ICOBI": 0.37}}], "lowest_and_highest_added_atom_over_the_starting_top_Å": [0.86, 5.83], "mean_distance_to_the_nearest_like_added_atom_Å": {"F": 2.5}, "the_surface's_atoms": [{"atoms": "5 W, bonded to 2 F of the added atoms", "rise_Å": -0.06, "Bader_charge_e": [-0.07, 0.56], "change_of_Löwdin_charge_e": 0.42, "back_bonds_an_atom": {"before": 6.0, "kept": 5.6, "broken": 0.4}, "kept_back_bonds": {"to": "W", "length_Å": [2.716, 2.724], "ICOHP_eV": [-2.6, -2.38], "ICOBI": [0.622, 0.557]}}, {"atoms": "6 W, bonded to 3 F of the added atoms", "rise_Å": 0.09, "Bader_charge_e": [-0.07, 0.78], "change_of_Löwdin_charge_e": 0.56, "back_bonds_an_atom": {"before": 6.0, "kept": 5.7, "broken": 0.3}, "kept_back_bonds": {"to": "W", "length_Å": [2.716, 2.733], "ICOHP_eV": [-2.6, -2.34], "ICOBI": [0.622, 0.55]}}, {"atoms": "1 lifted W, bonded to 6 F of the added atoms", "rise_Å": 4.03, "Bader_charge_e": [-0.07, 3.42], "change_of_Löwdin_charge_e": 2.25, "back_bonds_an_atom": {"before": 6.0, "kept": 0.0, "broken": 6.0}}], "broken_back_bonds_in_the_cell": 6}, "levels_eV": {"work_function_before_and_after": {"r²SCAN+rVV10": [4.93, 5.65], "RPBE": [4.64, 5.36], "rev-vdW-DF2": [5.0, 5.73]}, "its_change": {"r²SCAN+rVV10": 0.71, "RPBE": 0.71, "rev-vdW-DF2": 0.73}}, "other_structures": {"others_that_r²SCAN+rVV10_relaxed_to_within_0.01_to_0.2_eV_a_cell": 0}, "structure": {"about": "Relaxed in r²SCAN+rVV10, in Cartesian Å, and without its 36 deepest atoms.", "cell": [[10.485, 0.0, 0.0], [-3.813, 8.088, 0.0], [0.0, 0.0, 28.0]], "added": ["F -0.80 4.35 16.70", "F 0.60 5.94 15.16", "F -1.98 5.88 14.92", "F 0.72 3.39 14.76", "F 8.63 3.28 14.56", "F -0.50 4.94 13.00", "F 1.24 6.85 12.65", "F 7.40 4.72 12.62", "F 3.93 0.93 12.57", "F 2.06 4.50 12.55", "F 6.40 7.06 12.52", "F 4.39 3.51 12.45", "F 3.97 6.07 12.29", "F 1.04 2.01 12.29", "F 6.38 2.13 12.26", "F -1.69 7.34 12.25", "F 8.18 0.53 12.24", "F 9.05 3.02 11.73"], "others": ["W -0.64 4.62 14.90", "W 0.10 7.54 11.04", "W 2.17 5.97 11.03", "W 7.47 6.05 11.02", "W 4.26 2.08 10.93", "W 1.87 3.32 10.90", "W 7.24 3.53 10.87", "W 5.24 7.42 10.86", "W 6.69 0.67 10.83", "W 4.74 4.77 10.83", "W -0.53 4.68 10.77", "W 1.48 0.72 10.73", "W -1.43 6.74 8.76", "W 10.47 0.02 8.74", "W 8.07 1.36 8.73", "W 3.34 4.07 8.73", "W 0.94 5.41 8.72", "W 1.42 8.07 8.71", "W 5.72 2.70 8.71", "W 3.80 6.73 8.71", "W 2.88 1.34 8.71", "W 0.46 2.71 8.70", "W 6.21 5.40 8.68", "W 8.57 4.04 8.65"]}, "run_times": ["r²SCAN+rVV10 relaxation of the starting surface in our DFT code, with other functionals' single points (60 atoms): 1,754 s on 16 vCPUs (AMD EPYC).", "r²SCAN+rVV10 relaxations of a gas in our DFT code, with other functionals' single points, 8 runs (1 to 7 atoms): 29 to 1,851 s each on 8 vCPUs (AMD EPYC).", "relaxations with the treatment undone, on the learned potential PET-MAD-S (1.6): 15 s on 32 vCPUs (Intel Xeon).", "r²SCAN+rVV10 relaxations of the surfaces that products leave behind, in our DFT code, with other functionals' single points, 2 runs (59 to 73 atoms): 633 to 6,071 s each on 32 vCPUs (AMD EPYC, Intel Xeon).", "basin hopping on the learned potentials PET-MAD-XS and PET-MAD-S (1.6), 2 runs (78 atoms): 2,061 to 2,108 s each on 16 vCPUs (AMD EPYC).", "random changes to structures, with no calculation, 2 runs: 8 to 10 s each on 4 vCPUs (AMD EPYC).", "relaxations with a learned potential, and not DFT, 4 runs (78 atoms): 1 to 50 s each on one shared H100.", "r²SCAN+rVV10 relaxations of a coverage's candidates in our DFT code, with other functionals' single points, 2 runs (78 atoms): 3,093 to 8,888 s each on 32 vCPUs (Intel Xeon).", "a look for atoms to remove, on the learned potential PET-MAD-S (1.6): 60 s on 32 vCPUs (AMD EPYC 9755)."]}